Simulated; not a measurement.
{"formula": "Sc8Ag", "space_group": "I4/mmm", "property": "orbital make-up of the electronic states", "method": {"name": "r²SCAN, with Löwdin's projections of the states", "program": "our DFT code", "known_error": "In our tests on 61 crystals, our DFT code and VASP agreed within 0.05 eV on a centre and 1 point on a share nine times in ten, but another choice of orbitals often changes a share by 10 to 60% of itself, and typically moves a centre by 0.1 eV, or by 0.3 for an early metal's d and 0.7 for a metal's p."}, "notes": ["Our DFT code projects the states on free atoms' orbitals, made orthogonal by Löwdin's method, and our own script averages over energy, so counts and shares are approximate.", "A shell's centre is the mean energy of the middle 80% of its filled states, over all its element's atoms, and its marks are the means around their 10% and 90% points. Its count includes its share of the bonds, so a formally empty shell has one too.", "Energies are from the Fermi level, and states are counted down to −12 eV, or −17 for Sc 3d. A shell may have gaps between its marks, so its centre is a mean and needn't be a level. Weight in a distant band can pull a mark far out, and the centre too.", "Densities of states are of both spins, and are converged to about 5%, except beside narrow peaks and in dips. Those at the Fermi level are averaged over about 0.1 eV, so beside a steep edge they take in its tail.", "The rest of the states lies in shells that aren't named, such as most elements' outer s, or in no orbital, as between the atoms. Most metals' empty p shells aren't projected on, so their neighbours' counts and shares take in part of that weight.", "The d shell of Sc is wide enough to take in part of the neighbours' states, so its weight in the filled states and at the Fermi level can be too high.", "The remaining notes are on the crystal's structure and ground state.", "r²SCAN can give a metal moments that are too large, or that the real one lacks, and can choose the wrong order."], "values": {"filled_shells": {"Sc 3d": {"electrons_per_atom": 1.9, "centre_eV": -0.92, "lower_mark_eV": -2.3, "upper_mark_eV": -0.2}, "Ag 4d": {"electrons_per_atom": 9.7, "centre_eV": -5.09, "lower_mark_eV": -5.3, "upper_mark_eV": -4.8}}, "states_at_the_fermi_level_per_eV_per_atom": 1.03, "mean_states_per_eV_per_atom_in_ranges_from_the_fermi_level": {"−1.5 to 0 eV": 1.07, "−0.3 to 0 eV": 1.39, "0 to 0.3 eV": 1.14, "0 to 1.5 eV": 1.54}, "shares_at_the_fermi_level_percent": {"Sc 3d": 78, "the rest": 21}, "states_at_the_fermi_level_per_eV_per_atom_of_its_element": {"Sc 3d": 0.91, "Ag 4d": 0.044}}, "structure": {"cell": {"a": 10.953, "c": 3.565}, "sites": [["Sc", "8h", 0.3417, 0.3417, 0], ["Sc", "8i", 0.3365, 0, 0], ["Ag", "2a", 0, 0, 0]], "relaxed_in": "r²SCAN", "starting_structure": "a calculated one from the Alexandria database"}, "ground_state": {"method": "r²SCAN", "program": "our DFT code", "energy_above_hull_meV_per_atom": 95, "magnetic_order": "ferromagnetic"}, "notes_on_the_results": {"notes": ["Within 1.5 eV of the Fermi level the density of states, per eV and atom and averaged over about 0.1 eV, is highest (2.55) at +0.70 eV. It stays above half of that from +0.28 to +1.18 eV. Within 1.5 eV of the Fermi level it is lowest (0.75) at the lower end of that range."]}, "run_times": {"this_property": ["Our DFT code, r²SCAN single point with density of states (9 atoms, 11×11×11 k-mesh, 19×19×19 k-mesh for the density of states, spin-polarised): 4.2 min on 16 vCPUs (Intel Xeon)."]}}